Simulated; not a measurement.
{"formula": "TaOI2Br", "space_group": "C2/m", "property": "electric field gradients and quadrupole couplings", "method": {"name": "r²SCAN+rVV10", "program": "dft", "known_error": "In our tests on 74 crystals, 83 quadrupole couplings of various elements lay typically 10% from the measured ones, and within 25% four times in five, though small ones can be far off."}, "notes": ["The gradients are for atoms at rest. Vzz is the tensor's principal value of largest size. A coupling is the size of eQVzz/h, for the isotope's tabulated quadrupole moment Q (Stone, IAEA, INDC(NDS)-0833, 2021). A site's number counts its element's sites in the structure's order.", "Spin–orbit coupling is left out, which can move the gradients at and beside Ta and I. In our tests it moved some heavy elements' by next to nothing, and Bi's in Bi₂Se₃ by over half.", "The remaining notes are on the crystal's structure and ground state.", "The gap of a halide in r²SCAN+rVV10 is typically 25 to 35% too narrow, by our tests."], "caution": "Some of these results are doubtful; see the notes after them.", "values": {"sites": {"Ta": {"Vzz_1e21_V_per_m2": -72.1, "asymmetry": 0.16, "isotope": "181Ta", "quadrupole_coupling_size_MHz": 5527, "highest_NQR_line_MHz": 1181}, "O": {"Vzz_1e21_V_per_m2": 0.63, "asymmetry": 0.56, "isotope": "17O", "quadrupole_coupling_size_MHz": 0.39, "highest_NQR_line_MHz": 0.111}, "I1": {"Vzz_1e21_V_per_m2": -38.8, "asymmetry": 0.3, "isotope": "127I", "quadrupole_coupling_size_MHz": 645, "highest_NQR_line_MHz": 190}, "I2": {"Vzz_1e21_V_per_m2": 26.4, "asymmetry": 0.73, "isotope": "127I", "quadrupole_coupling_size_MHz": 440, "highest_NQR_line_MHz": 122}, "Br": {"Vzz_1e21_V_per_m2": 17.7, "asymmetry": 0.83, "Vzz_axis": "along c (towards a neighbouring Ta)", "isotope": "79Br", "quadrupole_coupling_size_MHz": 132, "highest_NQR_line_MHz": 73.2}}}, "structure": {"cell": {"a": 14.419, "b": 3.845, "c": 12.518, "beta": 122.71}, "sites": [["Ta", "4i", 0.1333, 0, 0.2034], ["O", "4i", 0.3745, 0, 0.8111], ["I", "4i", 0.1065, 0, 0.9557], ["I", "4i", 0.3506, 0, 0.313], ["Br", "4i", 0.118, 0, 0.3879]], "relaxed_in": "r²SCAN+rVV10", "starting_structure": "a calculated one, made by putting other elements into a structure from the Materials Project or the Crystallography Open Database and relaxing it with the learned potential PET-OMat"}, "ground_state": {"method": "r²SCAN+rVV10", "program": "dft", "energy_above_hull_meV_per_atom": 7, "magnetic_order": "none"}, "notes_on_the_results": {"notes": ["By Löwdin's projections, Br's p orbital along the axis of Vzz holds 1.63 electrons, and the two across it 1.81 each on average. These counts move charge from anions to cations, so they compare only between sites with like neighbours, and to about 0.03 electron. In our tests an imbalance of under 0.2 electron followed the gradient poorly.", "Where the asymmetry is near 1, Vzz's sign and axis say little."]}, "run_times": {"this_property": ["r²SCAN+rVV10 single point with electric field gradients (10 atoms, 135 k-points): 10 s on 16 vCPUs (Intel Xeon).", "r²SCAN+rVV10 single point (10 atoms, 135 k-points): 10 s on 16 vCPUs (Intel Xeon).", "Together these used 5.3 vCPU-minutes."]}}